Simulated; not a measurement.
{"formula": "KAgC2", "space_group": "P4/mmm", "property": "spin–orbit splittings at the band edges", "method": {"name": "r²SCAN with spin–orbit coupling", "program": "dft", "known_error": "In our tests on 11 semiconductors with no atom heavier than tellurium, r²SCAN's split-off energies were typically 5% under the measured ones (in Carrier and Wei, arXiv:cond-mat/0403409), while its gaps are usually too narrow, and its spin splittings have had only one test against measurement (Sakano et al., arXiv:1205.3005)."}, "notes": ["The bands, and so the gap, were made self-consistent with spin–orbit coupling, with no atom moved.", "The crystal has an inversion, which with time reversal keeps every level twofold, so no band's spins are split.", "The remaining notes are on the crystal's structure and ground state.", "In an intermetallic compound, boride, carbide or silicide of a transition metal, the gap in r²SCAN can be too wide as well as too narrow."], "structure": {"cell": {"a": 4.25, "c": 5.297}, "sites": [["K", "1a", 0, 0, 0], ["Ag", "1d", 0.5, 0.5, 0.5], ["C", "2h", 0.5, 0.5, 0.117]], "relaxed_in": "r²SCAN", "starting_structure": "a calculated one from the Materials Project"}, "values": {"r²SCAN_gap_without_the_coupling_eV": 2.53, "r²SCAN_gap_with_the_coupling_eV": 2.52, "valence_top_at": "M", "conduction_bottom_at": "R", "valence_spin_splitting_meV": 0, "valence_spin_splitting_coefficient_α_eV_Å": 0, "conduction_spin_splitting_meV": 0, "conduction_spin_splitting_coefficient_α_eV_Å": 0}, "ground_state": {"method": "r²SCAN", "program": "dft", "energy_above_hull_meV_per_atom": 346, "magnetic_order": "none"}, "notes_on_the_results": {"notes": ["Without the coupling, neither edge is a threefold level that lies clear of the other bands, so no split-off energy is given."]}, "run_times": {"this_property": ["r²SCAN+SOC single point with band energies (4 atoms, 96 k-points, with a search for the band edges over many further k-points): 6 s on 16 vCPUs (Intel Xeon)."]}}